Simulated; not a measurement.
{"formula": "PbSe2", "space_group": "Pa-3", "property": "point defect", "of": {"defect": "I on Se's site"}, "method": {"name": "r²SCAN+rVV10 supercell at one k-point, searched from several starting structures in PBEsol, corrected for its size, and set against HSE06's band edges", "program": "VASP 6.6.1, with our DFT code for the band edges and the permittivity, and pydefect 0.10.1 for the correction"}, "notes": ["Charges from +3 to −1 were calculated, in a supercell of 48 atoms whose images lie 12.4 Å apart. There, at one mean-value k-point, away from Γ, VASP relaxed twelve defect structures with PBEsol, and then, with r²SCAN+rVV10, the best at each charge that the defect held. A relaxation stops, often at its first step in the second functional, once it is predicted to gain under 4 meV more in the first or 8 meV in the second, and that gain is counted. One that runs out of steps may have up to 50 meV left. The size correction (after Kumagai and Oba) uses a static permittivity of 24.", "Only the nearest neighbours are listed, so longer bonds may be left out.", "The remaining notes are on the crystal's structure and ground state.", "The ground state's two gaps alone don't show whether spin–orbit coupling has inverted the bands.", "Without spin–orbit coupling, the gap in r²SCAN+rVV10 of a compound of Pb, Bi or Po can be far wider than the real one, as it is in PbTe and Bi₂Te₃.", "With spin–orbit coupling a gap in r²SCAN+rVV10 is usually too narrow, unless the bands are inverted, so it needn't be nearer the real one than the gap without."], "caution": "Some of these results are doubtful; see the notes after them.", "structure": {"cell": {"a": 7.179}, "sites": [["Pb", "4a", 0, 0, 0], ["Se", "8c", 0.4048, 0.4048, 0.4048]], "relaxed_in": "r²SCAN+rVV10", "starting_structure": "a calculated one from the Open Quantum Materials Database"}, "values": {"stable_charges": null, "transition_levels": null, "formation_energy_with_fermi_level_at_valence_band_top_eV": null, "formation_energy_with_fermi_level_in_mid_gap_eV": null}, "ground_state": {"method": "r²SCAN+rVV10", "program": "our DFT code", "energy_above_hull_meV_per_atom": 67, "magnetic_order": "none"}, "notes_on_the_results": {"notes": ["The band edges are HSE06's, by our DFT code, 0.9 eV apart. Aligned by the mean electrostatic potential, HSE06's valence-band top lies 0.11 eV below r²SCAN+rVV10's, and its conduction-band bottom 0.26 eV above r²SCAN+rVV10's, whose gap is 0.54 eV with the supercell's settings. These values leave out spin–orbit coupling, which narrows the ground state's gap by 0.44 eV. Unless it is said below, a deep level stays put while those edges move, so its depth changes by that edge's shift.", "The defect's levels aren't settled, since at a charge of −1 the whole cell rearranged. Started from the same rearrangement, the perfect supercell gains nothing that matters in PBEsol, so the rearrangement is the defect's own, and reaches too far for this cell.", "The study goes on without counting those runs of the defect, so none of the numbers below is settled. As the Fermi level rises through the gap, the defect's charge goes from 0 to −1. (0/−1) isn't settled: at a charge of 0, not every starting structure settled in the search for a distortion that traps its hole. It isn't known whether the defect can turn positive.", "At a charge of −1, it has 3 Pb at 3.16 Å and 1 Se at 3.61 Å, where Se had 1 Se at 2.37 Å and 3 Pb at 3.06 Å, and lies 0.6 Å off the site.", "Formation energy, not settled: 0.50 eV with the Fermi level in mid-gap (0.95 eV or less at the valence-band top and 0.04 eV at the conduction-band bottom), under the conditions of growth that favour the defect most, with chemical potentials, counted from the elements at 0 K, of −1.06 eV for I and 0.00 eV for Se, in equilibrium with I₂ gas at 1000 K and 1 bar and elemental Se. These energies put the crystal 67 meV per atom above its competing phases of other formulas, so it is taken as level with them, which narrows the chemical potentials' range or fixes them.", "At a charge of −1 at least one starting structure didn't settle, or rearranged the whole cell, and is left out.", "These further numbers aren't settled. Another state at a charge of −1 isn't counted, since the whole cell rearranged. If it is counted, then by r²SCAN+rVV10's own states, at −1, the charge is −1 throughout the gap. The formation energy in mid-gap is then 0.13 eV, under the conditions of growth that favour the defect most. With a calculated band mass of 0.27 free-electron masses, a hydrogen-like model would bind the hole at a charge of 0 by under 0.01 eV.", "The remaining notes are on the crystal's structure and ground state.", "Another structure of this formula, one from the Materials Project in space group I4/mcm, lies 37 meV per atom below the crystal."], "on_the_method": {"known_error": "Twenty donors' levels were 0.15 eV from measured ones on average, but the seven deeper than 0.1 eV were 0.4 off and the worst 1.4; formation energies were 0.5 eV off for Schottky and Frenkel pairs, nearly all in halides, and a like calculation of neutral oxygen vacancies was 0.8 eV off."}}, "run_times": {"this_property": ["Our DFT code, r²SCAN single point, 2 runs (12 atoms): 8 s (32 k-points) and 10 s (108 k-points) on 4 vCPUs (AMD EPYC).", "Our DFT code, r²SCAN single point with band energies, 3 runs (12 atoms, 54 k-points): from 10 s (bands at 7 k-points) to 17 s (bands at 36 k-points) on 4 vCPUs (AMD EPYC), summing to 40 s.", "Our DFT code, HSE06 single point with band energies (12 atoms, 54 k-points, bands at 2 k-points): 82 s on 16 vCPUs (AMD EPYC).", "Our DFT code, r²SCAN single point with band energies (12 atoms, 54 k-points, bands at 4 k-points): 8 s on 4 vCPUs (AMD EPYC).", "Our DFT code, r²SCAN DFPT Γ-point phonons, permittivity and Born charges with their ground state (12 atoms, 54 k-points, 6×6×6 k-mesh for the density and further k-points of its own for the field's response): 64 s on 16 vCPUs (AMD EPYC).", "pydefect, finite-size charge corrections, 15 runs: 2 to 3 s each on 4 vCPUs, summing to 36 s.", "Its runs, timed or not, include those on the perfect crystal, and any on an element, but not those behind its hull of competing phases."]}}